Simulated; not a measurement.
{"formula": "BaSr3Ni", "space_group": "I4mm", "property": "one free layer's structure and bands, and the energy to peel it off the crystal", "method": {"name": "r²SCAN+rVV10", "program": "dft", "known_error": "In our tests its exfoliation energies lay within the wide scatter of measurements for three crystals and 35% under the one measurement for a fourth, and of gapless layers only graphene has been compared, whose work function it put 0.3 eV too low."}, "notes": ["Those differ slightly, which adds to the error of any difference between the runs, and can by itself fail a check.", "Energies are for each Å² that the layer has in the crystal.", "The layer is polar, so its work functions are for its lower face and then its upper one, by the heights in its structure.", "The layer's values leave out spin–orbit coupling.", "The layer was relaxed with about 14 Å of vacuum between its images, keeping its symmetry, and wasn't tested for distortions or unstable vibrations. Its cell is converged to about 0.3% by its stress, with any steps made between relaxations in fixed cells.", "The space group and the ground state are the bulk crystal's, as are the sizes of the errors in the later notes, though their warnings about the method hold for the layer too."], "caution": "Some of these results are doubtful; see the notes after them.", "values": {"exfoliation_energy_meV_per_Å2": 57.9, "exfoliation_energy_meV_per_atom": 419, "layer_band_gap_eV": 0.0, "layer_work_function_eV": [2.37, 2.5], "layer_step_in_vacuum_level_eV": 0.13, "layer_magnetic_order": "none", "layer_thickness_between_outermost_nuclei_Å": 5.92, "layer_strain_when_freed_percent": -4.1, "layer_spacing_in_the_crystal_Å": 6.22, "shortest_contact_between_layers_Å": 4.27}, "structure": {"free_layer": {"layer_group_in_its_standard_setting": "p4mm", "cell": {"a": 5.769, "b": 5.769, "gamma": 90.0}, "columns": ["element", "x", "y", "height_Å"], "atoms": [["Ba", 0.0, 0.0, -2.958], ["Sr", 0.0, 0.5, 0.078], ["Sr", 0.5, 0.0, 0.078], ["Sr", 0.0, 0.0, 2.958], ["Ni", 0.0, 0.0, 0.028]], "relaxed_in": "r²SCAN+rVV10"}, "bulk_crystal": {"cell": {"a": 6.018, "c": 12.435}, "sites": [["Ba", "2a", 0, 0, 0], ["Sr", "2a", 0, 0, 0.4714], ["Sr", "4b", 0, 0.5, 0.2358], ["Ni", "2a", 0, 0, 0.2356]], "relaxed_in": "r²SCAN+rVV10", "starting_structure": "a calculated one from the Open Quantum Materials Database"}}, "ground_state": {"method": "r²SCAN+rVV10", "program": "dft", "energy_above_hull_meV_per_atom": 55, "magnetic_order": "none"}, "notes_on_the_results": {"notes": ["The layer's bands touch or nearly do, so in this method any gap is under 0.05 eV.", "The shortest contact between the crystal's layers is Ba–Sr, which may be partly a chemical bond, unlike those in the van der Waals crystals of our tests."]}, "run_times": {"this_property": ["r²SCAN+rVV10 single point (5 atoms, 891 k-points): 59 s on 4 vCPUs (AMD EPYC).", "r²SCAN+rVV10 single point (5 atoms, 891 k-points): 31 s on 16 vCPUs (AMD EPYC).", "r²SCAN+rVV10 single point, 4 runs (5 atoms, cell with vacuum): from 43 s (81 k-points) to 3.9 min (81 k-points, spin-polarised) on 4 vCPUs (AMD EPYC), summing to 8.5 min.", "r²SCAN+rVV10 relaxation in a fixed cell, 5 runs (5 atoms, 81 k-points, cell with vacuum): from 24 s (2 steps) to 2.2 min (spin-polarised, 5 steps) on 16 vCPUs (AMD EPYC), summing to 5.2 min.", "r²SCAN+rVV10 single point with band energies (5 atoms, 100 k-points, bands at 58 k-points, cell with vacuum): 29 s on 16 vCPUs (AMD EPYC).", "Together these used 2.3 vCPU-hours."]}}